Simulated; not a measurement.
{"material": "rutile TiO₂ with 1 Mg for Ti and 1 O vacancy in 8 formula units, in the lowest arrangement found, as a (001) film at +2% biaxial strain", "wanted": "its permittivity, soft modes and gap, as a capacitor's dielectric", "series": ["rutile TiO₂ with 1 Mg for Ti and 1 O vacancy in 8 formula units, in the lowest arrangement found, as a (hkl) film at +2% biaxial strain: the film's plane changes", "rutile TiO₂ with 1 Mg for Ti and 1 O vacancy in 8 formula units, in the lowest arrangement found, as a (001) film under biaxial strain: the strain changes"], "method": "Plane-wave PAW DFT in VASP 6.6.1 (a patched build, r10), at 0 K and without spin, in a neutral periodic cell, Ti₇MgO₁₅. It has a cutoff of 600 eV, mostly the GW potentials, a correction for Pulay stress, and 16 k-points, moved a quarter of a step off Γ. The learned potential PET-MAD relaxed all 5 distinct arrangements of the added and missing atoms, and the film keeps the stress-free cell's. It then searched for distortions from 33 shaken starts, and PBEsol relaxed its lowest minimum. The arrangements had two searches, of which the second and longer favoured symmetric ones, and replaced the first only if PBEsol put it 3 meV per formula unit lower. Each functional relaxed the atoms and the lattice itself, and went on downhill wherever a vibration at Γ was unstable, alone or with a strain, whose stiffness was taken from the learned potential. So only distortions with this cell's period were tried. The film is a bulk cell with no surfaces, which can stretch and shear out of its plane. Its strain is counted from the stress-free cell's lattice in the same functional, with the shear that its dopants' order gives it, and is positive in tension. Force constants are by central differences: along all 66 directions in PBEsol, and along the soft and polar ones (15 in r²SCAN+rVV10 and 15 in the LDA) in the others, with PBEsol's between the rest. Optical permittivities and Born charges are by perturbation theory, which VASP doesn't have for meta-GGAs. So each permittivity that is labelled r²SCAN+rVV10 has that functional's structure and forces, but PBEsol's optical part and Born charges on that structure. For fields of 1 MV/cm, the atoms are relaxed at fixed strain under the field's forces on their zero-field Born charges, with the symmetry that the field leaves. Gaps are on a finer mesh through Γ. A hybrid's is for the r²SCAN+rVV10 structure, as PBEsol's gap there plus the hybrid's change from it on a coarse mesh. The dielectric-dependent hybrid is PBE0 with its share of exact exchange set to 1 over PBEsol's mean optical permittivity there.", "definitions": "Permittivities are relative and at fixed strain, for one domain with classical ions at 0 K, and have no part from moving walls, hopping defects or carriers. a, b and c are the conventional axes of the ideal rutile structure, as this cell deforms them. Where it shears them, values along a, b and c are along the three perpendicular directions that lie nearest to them. A mean is a third of the trace. A numerical range is for every force constant being 0.1 eV/Å² stiffer or softer, and a permittivity is given as over a value where a direction that carries a dipole is too flat to resolve. The permittivity between two fields is the change in electric displacement over the change in field, each applied to the relaxed cell. An axis's soft mode is the lowest transverse vibration that gives at least a tenth of the ions' permittivity along it, or else the one that gives most. Where several give about a tenth, a slight change in the forces can change which that is. Even with no strain, a film's plane can split equal vibrations, and so their share. A negative frequency is an imaginary one. A polar distortion is one that allows a polarisation which the ions on their ideal sites wouldn't, and may be only a dopant's off-centring. Shifts are from the nearest ideal sites, less the anions' mean shift. Their polarisation has no part from the electrons, and includes that of the atoms that move around a dopant or vacancy, which isn't ferroelectricity. Space groups hold within 0.012 Å, and coordinations are Hoppe's effective ones. A cell's framework is the bonds of the cations on Ti's sites, up to 1.3 times each one's mean length. The cell counts as its phase while it keeps most of the ideal framework's bonds, gains few others, and keeps roughly its shape, so it may be tilted, distorted, or rebuilt around a dopant.", "known_errors": ["Against measurements, where the first method is judged by marks that were set beforehand. In these checks alone, a cell with any polar distortion counts as having a 1/ε of 0, since none of the measured crystals is ferroelectric.", "1/ε of rutile, anatase, SnO₂ and GeO₂ at room temperature, in r²SCAN+rVV10, PBEsol and the LDA: 7 values are off by a mean 27%, 31% and 21%, or with signs −23%, −31% and −19% (mark 20%). That misses.", "1/ε of rutile, titanates and BaZrO₃ under 50 K, in r²SCAN+rVV10, PBEsol and the LDA: 6 values are off by a mean 32%, 49% and 31%, or with signs −27%, −49% and −2.7% (mark 20%). That misses.", "1/ε between undoped oxides or their axes, in r²SCAN+rVV10, PBEsol and the LDA: 20 changes are off by 23%, 24% and 26% of their mean size (mark 50%); the sign is right in 20, 20 and 20 of 20 (mark 80%). That passes. Scored again afterwards, with each polar cell's own permittivity: 20 changes are off by 24%, 26% and 26% of their mean size; the sign is right in 20, 19 and 20 of 20.", "1/ε with doping or alloying, in rutile, perovskites and MgO, where Al in rutile has only a sign, in r²SCAN+rVV10, PBEsol and the LDA: 7 changes are off by 132%, 122% and 136% of their mean size (mark 50%); the sign is right in 8, 5 and 7 of 10 (mark 80%). That misses. Scored again afterwards, with each polar cell's own permittivity: 7 changes are off by 62%, 72% and 63% of their mean size; the sign is right in 8, 6 and 7 of 10.", "Anatase's soft mode under strain, with no measurement on strained rutile, in r²SCAN+rVV10, PBEsol and the LDA: 3 changes are off by 113%, 121% and 62% of their mean size (mark 50%); the sign is right in 3, 3 and 3 of 3 (mark 100%). That misses.", "SrTiO₃'s permittivity between ±1 MV/cm at room temperature, from a fit that is probably extrapolated, and which of two directions in rutile a field lowers more, in r²SCAN+rVV10, PBEsol and the LDA: 1 value is off by 39%, 54% and 17%, or with signs 39%, 54% and 17% (mark 30%); the sign is right in 1, 1 and 1 of 1 (mark 100%). That misses.", "Undoped oxides' soft modes at room temperature, in r²SCAN+rVV10, PBEsol and the LDA: 11 values are off by a mean 17%, 27% and 15%, or with signs −14%, −27% and −9% (mark 15%). That misses.", "Lattice constants from rutile to RuO₂, IrO₂ and SnO₂, in r²SCAN+rVV10, PBEsol and the LDA: 6 changes are off by 10%, 17% and 16% of their mean size (mark 20%); the sign is right in 6, 6 and 6 of 6 (mark 100%). That passes.", "Undoped oxides' lattice constants at room temperature, in r²SCAN+rVV10, PBEsol and the LDA: 12 values are off by a mean 0.2%, 0.3% and 1.2%, or with signs −0.2%, −0.3% and −1.2% (mark 0.5%). That passes.", "Undoped oxides' optical permittivity, which for the first method is PBEsol's on its structure, in r²SCAN+rVV10, PBEsol and the LDA: 7 values are off by a mean 15%, 16% and 15%, or with signs 15%, 16% and 15% (mark 10%). That misses.", "Undoped oxides' gaps, mostly optical ones, in HSE06, the dielectric-dependent hybrid, r²SCAN+rVV10, PBEsol and the LDA: 18 values are off by a mean 8%, 6%, 29%, 42% and 40%, or with signs −2.6%, 3.0%, −29%, −42% and −40% (mark 10%); 11 changes are off by 38%, 20%, 38%, 48% and 43% of their mean size (mark 50%); the sign is right in 10, 11, 10, 9 and 10 of 11 (mark 80%). That passes.", "Undoped rutile TiO₂ is much too soft here. Its permittivity in r²SCAN+rVV10 is about 270 along a and 440 along c, against a measured 90 and 167 at room temperature, and 115 and 251 at 4 K (Samara and Peercy). So it probably turns polar too readily with strain or dopants. In PBEsol even the stress-free crystal distorts, by its vibration at (½, ½, ¼), which the real one doesn't.", "A ferroelectric cell's permittivity is that of one frozen domain. So a dopant or strain that makes it more polar can lower it here, and yet raise it at room temperature, by bringing the Curie point nearer. No such permittivity has a check against measurements.", "A finer k-mesh moved a soft mode's force constant by up to 0.1 eV/Å² in rutile, anatase and SrTiO₃, which is about 3% of a permittivity of 100, and 30% of one of 1,000. Equivalent axes can differ by as much. Four cases were repeated whole on finer meshes, which moved their gaps by under 1%.", "In the first 63 repeats in Quantum ESPRESSO, with other potentials, PBEsol's 1/ε differed by a median 3%. Soft crystals differed more: KTaO₃'s permittivity was about 330 here and 2,500 there, and BaO's 109 and 75.", "A doped cell is one arrangement, and not an average over them. So the arrangement, and the cell's shape, can decide the sign of a change, and of a trend with the share.", "The learned potential slightly favours polar forms. Of the first 135 cells that were searched again from another seed, two ended lower, by 1 and 4 meV per formula unit. "], "doubts": ["Some of these results are doubtful; see the notes after them."], "static_permittivity_normal_to_the_film": {"PBEsol": 164, "LDA": 107}, "static_permittivity_along_a_b_c": {"PBEsol": [86.8, 98.7, 164], "LDA": [71.5, 71.5, 107]}, "mean_static_permittivity": {"PBEsol": 116, "LDA": 83.4}, "principal_static_permittivities": {"PBEsol": [65.2, 118, 166], "LDA": [63.1, 77.1, 110]}, "optical_permittivity_along_a_b_c": {"PBEsol": [5.73, 5.78, 6.73], "LDA": [5.9, 5.9, 6.86]}, "normal to the film": {"static_permittivity's_numerical_range": {"PBEsol": [152, 178], "LDA": [103, 112]}, "permittivity_between_fields_of_±1_MV_per_cm": {"PBEsol": 144, "LDA": 100}, "polarisation_gained_in_each_field_uC_per_cm2": {"PBEsol": [10.39, 14.87], "LDA": [8.51, 9.07]}, "energy_stored_in_each_field_J_per_cm3": {"PBEsol": [4.6, 6.89], "LDA": [4.08, 4.38]}}, "its_share_of_the_ions'_permittivity": {"PBEsol": [0.31, 0.35, 0.68], "LDA": [0.21, 0.21, 0.14]}, "the_cell's_lowest_and_highest_optical_vibration_per_cm": {"PBEsol": [48, 846]}, "gap_eV": {"PBEsol": 2.28, "LDA": 2.24, "HSE06": 3.84, "dielectric-dependent hybrid": 3.76}, "dielectric-dependent_hybrid's_share_of_exact_exchange": 0.163, "space_group": {"r²SCAN+rVV10": "Cm, whose arrangement is itself polar", "PBEsol": "P1, with a polar distortion", "LDA": "Cm, whose arrangement is itself polar"}, "a_b_c_A": {"PBEsol": [4.702, 4.702, 2.938], "LDA": [4.657, 4.657, 2.915]}, "angles_deg": {"PBEsol": [89.9, 89.8, 88.4], "LDA": [89.9, 89.9, 88.5]}, "volume_per_formula_unit_A3": {"PBEsol": 32.47, "LDA": 31.6}, "mean_polar_shift_of_Ti_along_a_b_c_A": {"PBEsol": [-0.014, -0.006, -0.086], "LDA": [-0.003, -0.003, -0.091]}, "polarisation_of_the_ions'_shifts_by_formal_charges_uC_per_cm2": {"PBEsol": 14.1, "LDA": 14.8}, "as_a_film": {"normal_along_a_b_c": [0.0, 0.0, 1.0], "mean_stress_in_the_plane_GPa": {"PBEsol": 5.1, "LDA": 5.8}, "energy_over_the_stress-free_cell_meV_per_formula_unit": {"PBEsol": 21.0, "LDA": 23.4}}, "changes": {"from": "rutile TiO₂ with 1 Mg for Ti and 1 O vacancy in 8 formula units, in the lowest arrangement found, as a (001) film at 0% biaxial strain", "1000 over the static permittivity normal to the film": {"PBEsol": -1.1, "LDA": -2.4, "methods_agree_on_the_sign": "yes"}, "1000 over the mean static permittivity": {"PBEsol": -1.0, "LDA": -2.2, "methods_agree_on_the_sign": "yes"}, "the permittivity between fields of ±1 MV/cm normal to the film": {"PBEsol": 25.0, "LDA": 17.8, "methods_agree_on_the_sign": "yes"}, "the gap, in eV": {"PBEsol": 0.07, "LDA": 0.05, "HSE06": 0.06, "dielectric-dependent hybrid": 0.11, "methods_agree_on_the_sign": "yes"}}, "notes_on_the_results": {"doubts": ["The cell has a polar distortion in PBEsol but not in r²SCAN+rVV10 and the LDA, so their static permittivities may lie on opposite sides of a polar instability.", "In r²SCAN+rVV10 and PBEsol the cell is polar, so its permittivity may be a frozen ferroelectric's, and far from that at room temperature."]}, "run_times": ["a search with the learned potential PET-MAD, 2 runs (23 atoms): 64 to 77 s each on 16 vCPUs (AMD EPYC, Intel Xeon).", "a search with the learned potential PET-MAD (23 atoms): 130 s on 32 vCPUs (AMD EPYC).", "PBEsol relaxation in VASP, 6 runs (23 atoms): 210 to 399 s each on 16 vCPUs (AMD EPYC).", "PBEsol forces on displaced atoms in VASP, 16 runs (23 atoms): 684 to 1,538 s each on 16 vCPUs (AMD EPYC, Intel Xeon).", "r²SCAN+rVV10 relaxation in VASP, 2 runs (23 atoms): 1,300 to 1,493 s each on 16 vCPUs (AMD EPYC).", "PBEsol permittivity and Born charges by perturbation theory in VASP, 3 runs (23 atoms): 821 to 1,071 s each on 16 vCPUs (AMD EPYC, Intel Xeon).", "r²SCAN+rVV10 forces on displaced atoms in VASP, 9 runs (23 atoms): 482 to 1,053 s each on 16 vCPUs (AMD EPYC, Intel Xeon).", "r²SCAN+rVV10 relaxation under constant forces in VASP, 2 runs (23 atoms): 1,035 to 1,663 s each on 16 vCPUs (AMD EPYC, Intel Xeon).", "r²SCAN+rVV10 levels on a fine mesh in VASP (23 atoms): 511 s on 16 vCPUs (AMD EPYC).", "PBEsol relaxation under constant forces in VASP, 2 runs (23 atoms): 728 to 791 s each on 16 vCPUs (AMD EPYC).", "PBEsol levels on a fine mesh in VASP, 3 runs (23 atoms): 248 to 324 s each on 16 vCPUs (AMD EPYC).", "LDA relaxation in VASP, 2 runs (23 atoms): 546 to 618 s each on 16 vCPUs (AMD EPYC).", "LDA forces on displaced atoms in VASP, 4 runs (23 atoms): 150 to 830 s each on 16 vCPUs (AMD EPYC).", "LDA permittivity and Born charges by perturbation theory in VASP (23 atoms): 601 s on 16 vCPUs (Intel Xeon).", "LDA relaxation under constant forces in VASP, 2 runs (23 atoms): 222 to 312 s each on 16 vCPUs (AMD EPYC).", "LDA levels on a fine mesh in VASP (23 atoms): 218 s on 16 vCPUs (Intel Xeon).", "HSE06 single point in VASP, 2 runs (23 atoms): 557 to 646 s each on 32 vCPUs (AMD EPYC).", "dielectric-dependent hybrid single point in VASP (23 atoms): 584 s on 32 vCPUs (AMD EPYC)."]}